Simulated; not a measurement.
{"material": "amorphous Si₀.₈Zr₀.₂O₁.₄₅N₀.₃₆ on GaN", "family": "amorphous insulators on GaN and silicon carbide", "design": {"channel": "GaN", "host": "Si", "guest": "Zr", "share": 0.2, "nitrogen": 0.2}, "what": "one cell of amorphous Si₀.₈Zr₀.₂O₁.₄₅N₀.₃₆", "formula": "Zr8N14O59Si32", "method": "Quenched from the melt with the learned potential PET-MAD, which also gave the vibrations, and relaxed with its cell in r²SCAN (our DFT code). The gap with vibrations is from one snapshot, so its difference from the gap at rest is noisy. A gap is at Γ. It passes over one filled level for every 20 anions, and up to as many empty ones that are spread over fewer than ten atoms. The optical permittivity is from r²SCAN in VASP.", "check_against_measurements": {"summary": "Barriers for holes were compared with 18 photoemission values from three groups, mostly of simple oxides on GaN. A change of insulator within one group's values was 0.63 eV off, against 1.03 eV for predicting no change, but among the metal oxides alone it was hardly better than predicting no change. Barriers for electrons failed the same check (1.6 eV off, no better than no change), and oxynitrides, the interface's own dipole and the other properties are unchecked.", "properties": {"barrier for holes": {"bar": "missed, with an error in a change of 0.63 eV, where 0.5 was allowed and predicting no change gives 1.03", "least_change_taken_as_resolved": "0.65 eV"}}, "failed": {"barrier for electrons": "an error in a change of 1.63 eV, against a bar of 0.50 and 1.60 for predicting no change"}}, "known_limit": "Against 12 measured cases on GaN and SiC, ten of this method's conduction edges were within about 0.8 eV, as often high as low. MgO's was about 3 eV too low, and that of an oxide of Al and Ti 1.5 eV too high. So a change in the barrier for electrons between insulators was no better than predicting none.", "caveats": ["By our own rule, a cell is partly crystallised if its cations' strongest Bragg peak is over half a perfect crystal's. Glassy ones have 0.15 to 0.4 of it, and some lie between.", "The hybrid's gaps of these glasses can miss those of real films by about 2 eV either way. Silica's is 9.9 eV against a measured 8.9 (Afanas'ev and Stesmans, 2000), and MgO's barriers on GaN are 2.3 eV for holes and 0.1 for electrons, against a measured 1.2 and 2.8 (Supardan and colleagues, 2019)."], "quench_ps": 13.8, "partly_crystallised": false, "density_g_cm3": 2.769, "optical_permittivity_zz": 2.757, "gap_ev": {"r2scan": 4.43, "hse06": 5.469, "dielectric_dependent_pbe0": 7.289, "dielectric_dependent_pbe0_with_vibrations": 7.352}, "cations": {"Si": {"anions_around": 3.969, "median_bond_angstrom": 1.632}, "Zr": {"anions_around": 5.125, "median_bond_angstrom": 2.035}}, "largest_force_left_ev_angstrom": 0.059, "structure_from_learned_potential": {"lattice_angstrom": [[11.835, 0.0, 0.0], [0.0, 11.835, 0.0], [0.0, 0.0, 11.835]], "sites_fractional": [["Zr", 0.8709, 0.5241, 0.3322], ["Si", 0.023, 0.1488, 0.2188], ["Si", 0.2141, 0.9575, 0.6256], ["Si", 0.4425, 0.1648, 0.283], ["Si", 0.2729, 0.833, 0.2548], ["O", 0.0028, 0.3647, 0.7262], ["O", 0.1282, 0.1162, 0.1367], ["N", 0.6976, 0.181, 0.7052], ["Si", 0.2594, 0.5069, 0.4753], ["O", 0.2035, 0.9362, 0.3144], ["O", 0.0842, 0.4639, 0.1052], ["O", 0.4649, 0.2636, 0.1936], ["Si", 0.2556, 0.2666, 0.9096], ["O", 0.5014, 0.6171, 0.3948], ["O", 0.359, 0.3542, 0.9318], ["O", 0.7042, 0.1036, 0.9182], ["O", 0.8617, 0.9094, 0.0387], ["O", 0.9882, 0.8591, 0.2137], ["O", 0.5645, 0.427, 0.2988], ["Si", 0.4197, 0.7138, 0.4442], ["O", 0.3681, 0.7909, 0.3427], ["Si", 0.0271, 0.8111, 0.711], ["Si", 0.3575, 0.1401, 0.7313], ["Si", 0.7932, 0.8089, 0.9751], ["O", 0.3408, 0.7892, 0.9182], ["O", 0.4931, 0.7953, 0.5291], ["Zr", 0.6412, 0.3454, 0.6815], ["N", 0.2605, 0.6543, 0.7434], ["O", 0.2824, 0.1723, 0.0053], ["Si", 0.4045, 0.444, 0.837], ["O", 0.6275, 0.3522, 0.0942], ["Si", 0.0414, 0.6115, 0.5385], ["Si", 0.9507, 0.3867, 0.12], ["O", 0.1783, 0.7343, 0.2379], ["O", 0.7269, 0.3297, 0.867], ["N", 0.9328, 0.3877, 0.9692], ["N", 0.8951, 0.7825, 0.6991], ["Zr", 0.1578, 0.5049, 0.7391], ["O", 0.242, 0.3058, 0.1779], ["Zr", 0.7364, 0.4379, 0.0106], ["O", 0.8652, 0.1657, 0.5611], ["Si", 0.3697, 0.6893, 0.827], ["O", 0.198, 0.0342, 0.5125], ["Si", 0.0652, 0.4566, 0.9666], ["Si", 0.4226, 0.2928, 0.5174], ["N", 0.0592, 0.1286, 0.3536], ["O", 0.7855, 0.9428, 0.2587], ["O", 0.6742, 0.7828, 0.6543], ["N", 0.4849, 0.7174, 0.0789], ["Si", 0.523, 0.3841, 0.1752], ["Si", 0.6044, 0.7413, 0.1595], ["O", 0.4612, 0.1303, 0.8183], ["O", 0.0693, 0.7904, 0.8427], ["O", 0.6341, 0.6188, 0.2137], ["O", 0.903, 0.1975, 0.84], ["O", 0.3028, 0.4323, 0.7446], ["Si", 0.5408, 0.8105, 0.6597], ["O", 0.786, 0.4025, 0.619], ["O", 0.4937, 0.933, 0.9886], ["O", 0.5494, 0.3343, 0.5423], ["O", 0.2781, 0.8413, 0.5926], ["O", 0.9782, 0.638, 0.2556], ["O", 0.9274, 0.6122, 0.477], ["N", 0.1317, 0.5007, 0.5513], ["O", 0.9219, 0.0746, 0.1671], ["O", 0.2528, 0.2061, 0.7893], ["O", 0.7306, 0.8556, 0.8597], ["O", 0.7046, 0.7704, 0.0709], ["Si", 0.019, 0.6992, 0.9301], ["Si", 0.2501, 0.1731, 0.1369], ["Si", 0.7578, 0.0886, 0.6066], ["N", 0.8393, 0.458, 0.1621], ["O", 0.4738, 0.725, 0.7437], ["N", 0.0722, 0.5699, 0.8868], ["O", 0.7201, 0.5494, 0.3988], ["O", 0.3036, 0.0186, 0.7047], ["O", 0.0917, 0.931, 0.6782], ["Si", 0.9855, 0.3062, 0.8519], ["Si", 0.4858, 0.5812, 0.026], ["Si", 0.8888, 0.9433, 0.1688], ["Zr", 0.5713, 0.0116, 0.8607], ["O", 0.3258, 0.8702, 0.1337], ["N", 0.4287, 0.4851, 0.1245], ["O", 0.0642, 0.7175, 0.0578], ["O", 0.3381, 0.4006, 0.5077], ["N", 0.3101, 0.6404, 0.508], ["N", 0.4045, 0.5724, 0.9055], ["O", 0.2433, 0.5001, 0.3372], ["O", 0.3879, 0.2085, 0.6186], ["O", 0.4104, 0.2177, 0.4038], ["O", 0.6916, 0.0365, 0.4964], ["Si", 0.6039, 0.5542, 0.3315], ["Si", 0.1519, 0.0364, 0.3867], ["Si", 0.2423, 0.7117, 0.6158], ["Zr", 0.6507, 0.9637, 0.347], ["N", 0.0948, 0.7138, 0.6162], ["O", 0.9258, 0.3868, 0.412], ["O", 0.544, 0.0759, 0.2922], ["O", 0.5882, 0.8294, 0.2621], ["N", 0.1268, 0.3383, 0.9055], ["O", 0.5338, 0.9344, 0.7159], ["Si", 0.4101, 0.832, 0.0297], ["Si", 0.046, 0.7356, 0.1925], ["O", 0.8796, 0.7055, 0.9433], ["O", 0.33, 0.1069, 0.2269], ["Si", 0.7778, 0.8473, 0.7203], ["Zr", 0.9163, 0.3242, 0.5641], ["Si", 0.7606, 0.1967, 0.8371], ["Zr", 0.2595, 0.4646, 0.1801], ["O", 0.989, 0.2787, 0.1891], ["O", 0.5222, 0.4158, 0.7789], ["O", 0.7852, 0.9818, 0.6879], ["O", 0.617, 0.5517, 0.9885]]}, "structure_after_r2scan": {"lattice_angstrom": [[12.285, 0.372, -0.142], [0.372, 12.137, -0.389], [-0.142, -0.389, 11.16]], "sites_fractional": [["Zr", 0.8435, 0.4932, 0.3833], ["Si", 0.0349, 0.1516, 0.2076], ["Si", 0.2037, 0.9647, 0.6428], ["Si", 0.4594, 0.1683, 0.2467], ["Si", 0.2973, 0.8666, 0.2558], ["O", 0.9438, 0.3146, 0.729], ["O", 0.1417, 0.1179, 0.125], ["N", 0.7058, 0.1906, 0.7098], ["Si", 0.2712, 0.5166, 0.4548], ["O", 0.235, 0.9744, 0.3256], ["O", 0.0851, 0.4533, 0.1036], ["O", 0.4885, 0.2603, 0.156], ["Si", 0.2296, 0.2719, 0.8934], ["O", 0.4901, 0.623, 0.3569], ["O", 0.2866, 0.3894, 0.946], ["O", 0.6845, 0.1115, 0.9308], ["O", 0.8711, 0.8874, 0.055], ["O", 0.0018, 0.8672, 0.2419], ["O", 0.5629, 0.4225, 0.3065], ["Si", 0.4218, 0.7177, 0.4337], ["O", 0.3846, 0.8162, 0.3487], ["Si", 0.0287, 0.8156, 0.705], ["Si", 0.3587, 0.1474, 0.7087], ["Si", 0.8031, 0.792, 0.9871], ["O", 0.3667, 0.8027, 0.9122], ["O", 0.5016, 0.7721, 0.5343], ["Zr", 0.6104, 0.3437, 0.7161], ["N", 0.2691, 0.6876, 0.7291], ["O", 0.2774, 0.1737, 0.9734], ["Si", 0.3593, 0.4541, 0.844], ["O", 0.6597, 0.3615, 0.1151], ["Si", 0.0585, 0.6348, 0.4678], ["Si", 0.9615, 0.3957, 0.133], ["O", 0.2061, 0.7805, 0.2186], ["O", 0.7158, 0.3302, 0.889], ["N", 0.9217, 0.3959, 0.9752], ["N", 0.8985, 0.8274, 0.6886], ["Zr", 0.1468, 0.5763, 0.7143], ["O", 0.2534, 0.2999, 0.1698], ["Zr", 0.7444, 0.4552, 0.0314], ["O", 0.8426, 0.1122, 0.5575], ["Si", 0.3801, 0.6936, 0.8199], ["O", 0.1494, 0.0376, 0.538], ["Si", 0.0553, 0.4391, 0.9561], ["Si", 0.4155, 0.2903, 0.5032], ["N", 0.0654, 0.1471, 0.3522], ["O", 0.8017, 0.962, 0.2715], ["O", 0.6838, 0.7665, 0.6613], ["N", 0.5041, 0.7154, 0.0779], ["Si", 0.5382, 0.3801, 0.1672], ["Si", 0.6218, 0.724, 0.1631], ["O", 0.4699, 0.1274, 0.7866], ["O", 0.0637, 0.7463, 0.8295], ["O", 0.6484, 0.598, 0.2096], ["O", 0.8828, 0.1821, 0.8868], ["O", 0.265, 0.4672, 0.7419], ["Si", 0.5517, 0.7823, 0.6692], ["O", 0.7321, 0.4031, 0.6403], ["O", 0.5192, 0.9316, 0.9975], ["O", 0.5325, 0.3144, 0.5622], ["O", 0.2711, 0.8599, 0.5763], ["O", 0.0685, 0.6767, 0.3297], ["O", 0.9346, 0.6007, 0.4723], ["N", 0.1452, 0.5286, 0.5156], ["O", 0.945, 0.066, 0.1589], ["O", 0.2753, 0.2457, 0.7631], ["O", 0.738, 0.8425, 0.8735], ["O", 0.7247, 0.7422, 0.0799], ["Si", 0.0199, 0.6774, 0.939], ["Si", 0.2564, 0.1714, 0.1158], ["Si", 0.7341, 0.072, 0.6168], ["N", 0.8612, 0.4742, 0.196], ["O", 0.4944, 0.6926, 0.7464], ["N", 0.0715, 0.5508, 0.8847], ["O", 0.6953, 0.5501, 0.4286], ["O", 0.2906, 0.0373, 0.7144], ["O", 0.1065, 0.9226, 0.7193], ["Si", 0.9573, 0.2849, 0.8667], ["Si", 0.4918, 0.5781, 0.0181], ["Si", 0.9045, 0.9469, 0.1835], ["Zr", 0.5707, 0.01, 0.8589], ["O", 0.3576, 0.8911, 0.1357], ["N", 0.4486, 0.477, 0.1073], ["O", 0.0578, 0.703, 0.08], ["O", 0.3435, 0.4081, 0.499], ["N", 0.3149, 0.6527, 0.4862], ["N", 0.3896, 0.5814, 0.9082], ["O", 0.2689, 0.5041, 0.3073], ["O", 0.3699, 0.1889, 0.5747], ["O", 0.4225, 0.2344, 0.3687], ["O", 0.6562, 0.0254, 0.5065], ["Si", 0.5985, 0.5484, 0.3316], ["Si", 0.1487, 0.0542, 0.399], ["Si", 0.2427, 0.7338, 0.5922], ["Zr", 0.6562, 0.9676, 0.3365], ["N", 0.097, 0.7283, 0.5891], ["O", 0.8776, 0.3503, 0.4451], ["O", 0.558, 0.0772, 0.2641], ["O", 0.6157, 0.8177, 0.2725], ["N", 0.0947, 0.3059, 0.9012], ["O", 0.5222, 0.9021, 0.7331], ["Si", 0.4384, 0.8373, 0.0312], ["Si", 0.0792, 0.7549, 0.2178], ["O", 0.8869, 0.6894, 0.9404], ["O", 0.3558, 0.1089, 0.1844], ["Si", 0.7733, 0.8462, 0.7285], ["Zr", 0.8423, 0.2811, 0.5927], ["Si", 0.7487, 0.1971, 0.8609], ["Zr", 0.281, 0.449, 0.1435], ["O", 0.9896, 0.2748, 0.1748], ["O", 0.4682, 0.3851, 0.8061], ["O", 0.7278, 0.9779, 0.7163], ["O", 0.6149, 0.5409, 0.9687]]}, "run_times": ["r²SCAN and HSE06 on the channel's crystal in our DFT code (4 atoms): 11 s on 16 vCPUs (Intel Xeon).", "melt, quench and vibrations of the glass with PET-MAD, 6 runs (113 atoms): 1,919 to 2,531 s each on 4 vCPUs (AMD EPYC).", "r²SCAN relaxation of the glass in our DFT code, 6 runs (113 atoms): 293 to 877 s each on 16 vCPUs (Intel Xeon).", "levels of the glass in our DFT code, once with HSE06 and twice with dielectric-dependent PBE0, 6 runs (113 atoms): 265 to 465 s each on 16 vCPUs (Intel Xeon).", "melt and quench of the insulator on the channel with PET-MAD, 10 runs (303 atoms): 1,390 to 2,240 s each on 16 vCPUs (AMD EPYC).", "r²SCAN relaxation of the stack in our DFT code, 10 runs (393 atoms): 470 to 1,534 s each on 16 vCPUs (Intel Xeon)."]}